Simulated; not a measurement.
{"formula": "AgNb(AsO4)2", "space_group": "P-3m1", "property": "large polarons", "method": {"name": "r²SCAN, by Fröhlich's model and Feynman's solution of it, from the band masses, the Born charges and the vibrations at Γ", "program": "dft", "known_error": "In our tests on six simple semiconductors and halides, the electrons' coupling lay within 20% of the value that follows from measurements in five (listed by Devreese, arXiv:cond-mat/0004497) and was half of it in CuCl (whose measured phonon we took from memory), and holes, edges of d or f bands and compounds of Pb, Bi or Po weren't tested."}, "notes": ["The remaining notes are on the crystal's structure and ground state.", "r²SCAN puts Cu's and Ag's filled d levels too high, so such a compound's gap is typically 0.8 to 1.5 eV too narrow, and can close."], "structure": {"cell": {"a": 5.413, "c": 6.581}, "sites": [["Ag", "1a", 0, 0, 0], ["Nb", "1b", 0, 0, 0.5], ["As", "2d", "1/3", "2/3", 0.2162], ["O", "2d", "1/3", "2/3", 0.9692], ["O", "6i", 0.1675, 0.8325, 0.3223]], "relaxed_in": "r²SCAN", "starting_structure": "a calculated one from the Alexandria database"}, "values": {"electron_frohlich_coupling": null, "electron_polaron_binding_meV": null, "electron_polaron_mass_m_e": null, "hole_frohlich_coupling": null, "hole_polaron_binding_meV": null, "hole_polaron_mass_m_e": null, "mean_longitudinal_polar_phonon_meV": null}, "ground_state": {"method": "r²SCAN", "program": "dft", "energy_above_hull_meV_per_atom": 74, "magnetic_order": "none"}, "notes_on_the_results": {"notes": ["A vibration at Γ is imaginary, at 56i cm⁻¹, so the crystal would distort. That vibration's kinetic energy is 95% O. The model can't be solved with that vibration. ε∞, which doesn't depend on the vibrations, is 4.02."]}, "run_times": {"this_property": ["r²SCAN DFPT Γ-point phonons, permittivity and Born charges with their ground state (12 atoms, 100 k-points, further k-points of its own for the field's response): 39 s on 16 vCPUs (Intel Xeon).", "r²SCAN single point with band energies, 4 runs (12 atoms, 72 k-points): from 6 s (bands at 4 k-points) to 25 s (bands at 98 k-points) on 4 vCPUs (Intel Xeon), summing to 51 s.", "Together these used 14 vCPU-minutes."]}}